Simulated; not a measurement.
{"title": "A matched pair for the selective deposition of Si₃N₄: Si₂Cl₆, with SiMe₃(NMe₂) as the inhibitor, on W(110) and on Si₃N₄", "precursor": "Si₂Cl₆ [hexachlorodisilane]", "inhibitor": "SiMe₃(NMe₂) [(dimethylamino)trimethylsilane]", "co-reactant": "NH₃ [ammonia]", "series": ["Selective deposition: each precursor, after SiMe₃(NMe₂) [(dimethylamino)trimethylsilane], on two surfaces. The first is bare W(110), and the second is amorphous Si₃N₄ with 4.3 NH₂ and 4.3 NH per nm²"], "method": "Plane-wave PAW DFT, on periodic slabs. Learned potentials quenched any glass and proposed the poses and paths, and r²SCAN+rVV10 refined the lowest, so it gives the structures, bond lengths and charges. The other functionals' energies are single points on those structures, with hybrids only where the slab has a gap. A lower pose or path may exist, and only a few sorts of first reaction were searched. On a layer those were up to three sorts at what is left of the surface, and one attack on the inhibitor.", "known_errors": "Such calculations failed our test of whether they predict a measured selectivity. A kinetic rule, which we fixed beforehand, turned their energies into a call of growth on one surface, on the other, or with no selectivity. It was right for 22 of 50 published cases (44%), where always saying “no selectivity” is right for 25. Of the 25 selective cases it got 6 and had 3 backwards, and it called 9 of the other 25 selective. Where all the functionals agreed it was right for 19 of 38. On 24 further cases it got 11, as does that same guess. This tests the slabs, the energies and that rule together, and says nothing of any one energy's accuracy. The simpler comparisons of rates that are given here weren't tested themselves, and neither they nor the methods' agreement should be read as a forecast of whether or where a film grows. Each surface is one small, ideal patch, which is taken to stay as it is. A rate is that of the most reactive site that was found, however scarce, so a face with few such sites can seem as reactive as one with many. Steps, grain boundaries, dirt, later reactions, the precursor's decomposition in the gas and the growth of nuclei are left out, so a ratio of first steps' rates isn't a film's selectivity. This method's transition states missed our check against measurements: r²SCAN+rVV10 put 18 of 19, mostly of small molecules on silicon and metals, lower against the gas than experiments do, and was off by 0.38 eV on average (76% of their mean size, or 3.7 decades in a rate at 250 °C), and rev-vdW-DF2 by 0.30 eV (59%). A second check judged r²SCAN+rVV10's mean errors by pass marks that we fixed beforehand. Its measurements are mostly of small molecules, and its desorptions mostly of weakly bound ones, near 200 K. The 55 free-energy barriers to desorption from metals were 22% off, mostly too high, which passes, but is no better than guessing one value for all (rev-vdW-DF2 was 30% off, mostly too low, and misses). Without Au and Ag r²SCAN+rVV10's error is 32%, which would miss. The 31 on bare oxides and graphite were 18% off, which passes (rev-vdW-DF2 was 29% off, and misses). The 20 prefactors of desorption were 1.5 decades off, mostly too high, which only just passes, but is no better than guessing one value for all. The 16 free-energy barriers to a first reaction on metals were 26% off, mostly too low, which misses (rev-vdW-DF2 was 26% off, mostly too low, and misses). The 14 free-energy barriers to a layer's decomposition on metals were 51% off, mostly too high, which misses, and is no better than guessing one value for all (rev-vdW-DF2 was 50% off, and misses). The worst was four times too high, in a perfect layer that left its fragments no free site, and 3 more layers gave no value. The 10 chances that a precursor reacts at a collision were 4.2 decades off, too high in 8, which misses, and is no better than guessing one value for all (rev-vdW-DF2 was 4.0 decades off, too high in 8, and misses). About half of those references are our estimates from the dose that saturates a face, whereas the calculation is for its best site. The 12 chances that H₂ or CH₄ reacts at a collision with a metal were 1.6 decades off, too high in 12, which passes (rev-vdW-DF2 was 1.0 decades off, too high in 10, and passes). The 43 full layers' densities were 27% off, which misses. On metals the outcome was right for 42 of 43 molecules that react on heating, and 18 of 27 that leave whole, which misses. Another 5 of its slowest cases hadn't ended. No rate was checked for a precursor of Mo, Ru or Hf, on a native oxide, or for any precursor on a layer. The Si₃N₄ slab isn't in its lowest form. The values here count from the slab as it was prepared, unless they say otherwise.", "definitions": "Energies are electronic ones, in eV, with no zero-point term. A binding energy, a top and a reaction energy count from the surface and the molecule apart, and are negative where they lie lower. A reaction's top is its highest saddle, or what stands in for one, and its products may lie higher still. Its barrier is that top above the whole molecule's bound state, as it's given. No barrier was searched between that state and the gas or a path's start, so the desorption barrier is taken as the binding's size. A reaction's values are those of the site where its path was followed, and its product may lie lower at another. A table of the fastest reaction's rates takes each method's own fastest at each temperature. But on a layer each reaction's way in from the gas was followed too, and gives the top where it's the harder step. A layer's loss counts from the intact layer, with any co-reactant apart. It's that of one of the better-held molecules, so a weaker one may go sooner, and the last ones later. A method that has no value for it is given r²SCAN+rVV10's in the fates. Those and the uptakes are a freshly dosed layer's, before any co-reactant. A star marks what is bound to the surface, and ·H a molecule or ligand that has taken up a hydrogen.", "rates": {"about": "Rates are by transition-state theory, from each named method's energies on r²SCAN+rVV10's structures, with a value for each temperature. The spread is the range of the methods' logarithms. rev-vdW-DF2 and optB88-vdW are close kin, so their agreement shows little. Gases are ideal, with their translation, rigid rotation, symmetry number and spin. Calculated vibrations are r²SCAN+rVV10's harmonic ones, of the whole molecule and of the surface's light atoms that it engages. A small imaginary one counts as real, and any under 50 cm⁻¹ is raised to that. Vibrations from the clean face are r²SCAN+rVV10's harmonic ones for the same sort of state without the inhibitor, so they leave out any entropy that crowding takes. Estimated vibrations come from a rule of ours, which turns a gas's rigid motions into soft vibrations and is fitted to calculated ones, so their prefactors are only typical ones. On 919 calculated states, most of them outside that fit, it misses the free energy's thermal part by 12% on average (about 13-fold in a rate at 280 °C), and by far more with bulky ligands, so it's shifted to match a like calculated state where there is one. Every site is taken to cover 0.2 nm², to match the calculated one, to ignore its neighbours and to trap each molecule that strikes it while it's empty. Desorption follows from that by detailed balance. “At once” marks a constant over kT/h, about 10¹³ s⁻¹, where this theory fails and no spread is given. A reaction's rate is how fast an unreacted site is converted for good, if that were its only reaction. A product can fall back until its by-product leaves, or until a further step uses it up, which is assumed to take a second. Only the time that a site spends unreacted is counted, so a rate can exceed that step's. A reaction with no barrier, whose product lies below the bound molecule, is taken straight from the gas, with no wait as that molecule, so its rate is an upper limit. A layer's group that leaves as a molecule counts as lost only once it's in the gas. An H atom that splits off an arriving molecule on a metal is assumed not to return. The rate includes the wait for a molecule, so it can't exceed the collisions, and methods that all reach that limit may still differ on the barrier. Tunnelling, other conformers and a weakly bound molecule's free gliding are left out, so the spread isn't the whole error. These are single steps on an ideal face, and not rates of growth.", "celsius": [250, 400, 550], "pressures_Pa": {"precursor": 10, "inhibitor": 100, "co-reactant": 100}}, "surfaces": {"W(110)": {"is": "bare W(110)", "work_function_eV": {"r²SCAN+rVV10": 4.99}}, "Si₃N₄": {"is": "amorphous Si₃N₄ with 4.3 NH₂ and 4.3 NH per nm²", "note": "This is one patch of 1.2 nm² of one glass, whose sites differ from each other and from other patches'. Its top has tetrahedra that share an edge, which may be unusually reactive.", "slab's_band_edges_from_the_vacuum_eV": {"r²SCAN+rVV10": {"highest_filled": -4.53, "lowest_empty": -0.76}, "HSE06-D3(BJ)": {"highest_filled": -5.15, "lowest_empty": -0.75}}}}, "precursor_on_the_clean_surfaces": {"W(110)": {"cell": "1.13 nm², 64 atoms before the gas, 3×3 k-points and 510 eV", "doubts": ["Some of these results are doubtful; see the notes after them."], "whole_molecule": {"held_by": "4 bonds between its Cl and the face's W", "shortest_distances_Å": {"its Cl to the face's W": 2.79}, "bader_charge_of_the_bound_molecule_e": -0.29, "binding_energy_eV": {"r²SCAN+rVV10": -0.87, "rev-vdW-DF2": -0.66, "optB88-vdW": -0.69, "spread": "0.21 eV (24%)"}, "vibrations": "calculated", "desorption": {"log10_prefactor_per_second_at_400_C": 16.8, "log10_rate_constant_per_second": {"r²SCAN+rVV10": [9.7, 11.3, 12.3], "rev-vdW-DF2": [11.7, 12.9, "at once"], "optB88-vdW": [11.4, 12.7, "at once"], "spread": [2.0, 1.6, null]}}}, "fastest_reaction_by_r²SCAN+rVV10_at_400_C": {"equation": "Si₂Cl₆ → Si₂Cl₃* + Cl* + Cl* + Cl*, in which further bonds part too", "doubts": ["Some of these results are doubtful; see the notes after them."], "sort": "scission of its Si–Cl bond", "lengths_at_its_top_Å": {"Si–Cl, parting": 2.07}, "barrier_eV": {"r²SCAN+rVV10": 0.12, "rev-vdW-DF2": 0.1, "optB88-vdW": 0.11, "spread": "0.02 eV (17%)"}, "top_eV": {"r²SCAN+rVV10": -0.75, "rev-vdW-DF2": -0.57, "optB88-vdW": -0.57, "spread": "0.18 eV (24%)"}, "reaction_energy_eV": {"r²SCAN+rVV10": -6.22, "rev-vdW-DF2": -5.58, "optB88-vdW": -5.4, "spread": "0.82 eV (13%)"}, "vibrations": "calculated", "log10_prefactor_per_second_at_400_C": 12.3, "notes_on_the_results": {"doubts": ["Bonds other than its own changed too, and the energies include that.", "Its reaction energy is that of a lower form of the product, to which no way was calculated."]}}, "log10_rate_of_the_fastest_reaction_per_site_per_second": {"r²SCAN+rVV10": [4.1, 3.8, 3.3], "rev-vdW-DF2": [3.7, 2.8, 2.2], "optB88-vdW": [3.7, 2.9, 2.3], "spread": [0.4, 1.0, 1.1]}, "other_reactions": [{"equation": "Si₂Cl₆ → SiCl₃* + SiCl₃*", "r²SCAN+rVV10": {"reaction_energy_eV": -4.35}, "notes_on_the_results": {"doubts": ["No path was found."]}}, {"equation": "Si₂Cl₆ → Si₂Cl₅* + Cl*", "r²SCAN+rVV10": {"top_eV": -0.71, "reaction_energy_eV": -3.98}}], "notes_on_the_results": {"doubts": ["The search for poses also met a reacted state (Si₂Cl₆ → SiCl* + Cl* + SiCl₂* + Cl* + Cl*) at about -7.5 eV in r²SCAN+rVV10, below the bound molecule and every product on the surface that is given. No path to it is given, so the molecule may be held more firmly than these values and rates suggest."]}}, "Si₃N₄": {"cell": "1.16 nm², 105 atoms before the gas, 1×1 k-points and 510 eV", "doubts": ["Some of these results are doubtful; see the notes after them."], "whole_molecule": {"held_by": "1 bond between its Si and the face's N and 4 hydrogen bonds between its Cl and the face's H", "shortest_distances_Å": {"its Si to the face's N": 1.72, "its Cl to the face's H": 2.25}, "its_most_stretched_bond": "Si–Cl, by 13%", "bader_charge_of_the_bound_molecule_e": -0.1, "binding_energy_eV": {"r²SCAN+rVV10": -1.27, "rev-vdW-DF2": -1.15, "optB88-vdW": -1.36, "HSE06-D3(BJ)": -1.56, "ωB97M-V": -1.38, "spread": "0.41 eV (32%)"}, "vibrations": "calculated", "desorption": {"log10_prefactor_per_second_at_400_C": 19.0, "log10_rate_constant_per_second": {"r²SCAN+rVV10": [8.1, 10.6, 12.1], "rev-vdW-DF2": [9.2, 11.4, 12.8], "optB88-vdW": [7.2, 9.8, 11.5], "HSE06-D3(BJ)": [5.4, 8.4, 10.3], "ωB97M-V": [7.0, 9.7, 11.4], "spread": [3.8, 3.0, 2.5]}}}, "fastest_reaction_by_r²SCAN+rVV10_at_400_C": {"equation": "N–H* + Si₂Cl₆ → N–Si(SiCl₃)Cl₂* + HCl", "sort": "exchange of its Cl with the face's N–H", "lengths_at_its_top_Å": {"N–H, parting": 1.28, "Si–Cl, parting": 2.27, "Si–N, forming": 1.82}, "barrier_eV": {"r²SCAN+rVV10": 0.72, "rev-vdW-DF2": 0.7, "optB88-vdW": 0.74, "HSE06-D3(BJ)": 0.76, "ωB97M-V": 0.82, "spread": "0.12 eV (17%)"}, "top_eV": {"r²SCAN+rVV10": -0.54, "rev-vdW-DF2": -0.46, "optB88-vdW": -0.63, "HSE06-D3(BJ)": -0.79, "ωB97M-V": -0.56, "spread": "0.33 eV (61%)"}, "desorption_barrier_of_the_by_product_eV": {"r²SCAN+rVV10": 0.9, "rev-vdW-DF2": 0.81, "optB88-vdW": 0.85, "HSE06-D3(BJ)": 0.93, "ωB97M-V": 0.88, "spread": "0.12 eV (13%)"}, "vibrations": "calculated", "log10_prefactor_per_second_at_400_C": 12.6, "notes_on_the_results": {"doubts": ["At its path's end the HCl has given its proton to another atom, so its desorption energy includes its forming again."]}}, "log10_rate_of_the_fastest_reaction_per_site_per_second": {"r²SCAN+rVV10": [2.5, 1.4, 0.7], "rev-vdW-DF2": [1.7, 0.7, 0.2], "optB88-vdW": [3.2, 2.0, 1.3], "HSE06-D3(BJ)": [4.1, 3.2, 2.2], "ωB97M-V": [2.6, 1.5, 0.9], "spread": [2.4, 2.5, 2.0]}, "other_reactions": [{"equation": "N–H* + Si₂Cl₆ → N–SiCl₃* + SiHCl₃", "r²SCAN+rVV10": {"top_eV": -0.37}}], "notes_on_the_results": {"doubts": ["One of the face's protons moved to, or well towards, another atom under the bound molecule. The binding includes that, and no barrier to it was searched for."]}}}, "inhibitor_on_the_clean_surfaces": {"W(110)": {"cell": "1.13 nm², 64 atoms before the gas, 3×3 k-points and 510 eV", "whole_molecule": {"held_by": "1 bond between its N and the face's W", "shortest_distances_Å": {"its N to the face's W": 2.41}, "its_most_stretched_bond": "Si–N, by 6%", "bader_charge_of_the_bound_molecule_e": -0.08, "binding_energy_eV": {"r²SCAN+rVV10": -1.38, "rev-vdW-DF2": -1.11, "optB88-vdW": -1.14, "spread": "0.27 eV (20%)"}, "vibrations": "calculated", "desorption": {"log10_prefactor_per_second_at_400_C": 18.8, "log10_rate_constant_per_second": {"r²SCAN+rVV10": [6.2, 9.0, 10.8], "rev-vdW-DF2": [8.8, 11.1, 12.5], "optB88-vdW": [8.6, 10.9, 12.3], "spread": [2.6, 2.1, 1.7]}}}, "fastest_reaction_by_r²SCAN+rVV10_at_400_C": {"equation": "SiMe₃(NMe₂) → C₅H₁₄NSi* + H*, by C–H scission", "doubts": ["Some of these results are doubtful; see the notes after them."], "sort": "scission of one of its C–H bonds", "lengths_at_its_top_Å": {"C–H, parting": 1.39}, "bader_charge_of_the_gas's_atoms_at_its_end_e": -1.13, "barrier_eV": {"r²SCAN+rVV10": 0.32, "rev-vdW-DF2": 0.34, "optB88-vdW": 0.43, "spread": "0.11 eV (34%)"}, "top_eV": {"r²SCAN+rVV10": -1.06, "rev-vdW-DF2": -0.76, "optB88-vdW": -0.7, "spread": "0.36 eV (34%)"}, "reaction_energy_eV": {"r²SCAN+rVV10": -2.61, "rev-vdW-DF2": -2.16, "optB88-vdW": -2.03, "spread": "0.58 eV (22%)"}, "vibrations": "calculated", "log10_prefactor_per_second_at_400_C": 12.1, "notes_on_the_results": {"doubts": ["By r²SCAN+rVV10 at 400 °C its H could return within a second, so its rate holds only if that H is carried off.", "Its reaction energy is that of a lower form of the product, to which no way was calculated."]}}, "log10_rate_of_the_fastest_reaction_per_site_per_second": {"r²SCAN+rVV10": [5.3, 5.3, 4.9], "rev-vdW-DF2": [5.3, 4.4, 3.4], "optB88-vdW": [5.2, 4.0, 3.0], "spread": [0.1, 1.3, 1.9]}, "other_reactions": [{"equation": "SiMe₃(NMe₂) → SiMe₃* + NMe₂*", "doubts": ["Some of these results are doubtful; see the notes after them."], "r²SCAN+rVV10": {"reaction_energy_eV": -2.57}, "notes_on_the_results": {"doubts": ["No path was found.", "On its path the molecule comes near its periodic image, so the values include that contact."]}}]}, "Si₃N₄": {"cell": "1.16 nm², 105 atoms before the gas, 1×1 k-points and 510 eV", "whole_molecule": {"held_by": "1 hydrogen bond between its N and the face's H", "shortest_distances_Å": {"its N to the face's H": 2.12}, "bader_charge_of_the_bound_molecule_e": 0.01, "binding_energy_eV": {"r²SCAN+rVV10": -0.71, "rev-vdW-DF2": -0.63, "optB88-vdW": -0.85, "HSE06-D3(BJ)": -0.76, "ωB97M-V": -0.79, "spread": "0.22 eV (31%)"}, "vibrations": "calculated", "desorption": {"log10_rate_constant_per_second": {"r²SCAN+rVV10": [12.0, "at once", "at once"], "rev-vdW-DF2": [12.8, "at once", "at once"], "optB88-vdW": [10.7, 12.2, 13.1], "HSE06-D3(BJ)": [11.5, 12.9, "at once"], "ωB97M-V": [11.3, 12.7, "at once"], "spread": [2.1, null, null]}}}, "fastest_reaction_by_r²SCAN+rVV10_at_400_C": {"equation": "N–H* + SiMe₃(NMe₂) → N–SiMe₃* + HNMe₂", "sort": "exchange of its NMe₂ with the face's N–H", "lengths_at_its_top_Å": {"N–H, parting": 1.58, "H–N, forming": 1.1, "Si–N, forming": 2.41}, "barrier_eV": {"r²SCAN+rVV10": 1.38, "rev-vdW-DF2": 1.32, "optB88-vdW": 1.37, "HSE06-D3(BJ)": 1.37, "ωB97M-V": 1.45, "spread": "0.13 eV (9%)"}, "top_eV": {"r²SCAN+rVV10": 0.67, "rev-vdW-DF2": 0.69, "optB88-vdW": 0.52, "HSE06-D3(BJ)": 0.61, "ωB97M-V": 0.66, "spread": "0.17 eV (25%)"}, "reaction_energy_with_the_by_product_in_the_gas_eV": {"r²SCAN+rVV10": -0.42, "rev-vdW-DF2": -0.34, "optB88-vdW": -0.43, "HSE06-D3(BJ)": -0.54, "ωB97M-V": -0.44, "spread": "0.20 eV (48%)"}, "desorption_barrier_of_the_by_product_eV": {"r²SCAN+rVV10": 0.5, "rev-vdW-DF2": 0.45, "optB88-vdW": 0.59, "HSE06-D3(BJ)": 0.53, "ωB97M-V": 0.55, "spread": "0.14 eV (28%)"}, "vibrations": "calculated", "log10_prefactor_per_second_at_400_C": 11.4}, "log10_rate_of_the_fastest_reaction_per_site_per_second": {"r²SCAN+rVV10": [-8.2, -6.6, -5.6], "rev-vdW-DF2": [-8.4, -6.8, -5.7], "optB88-vdW": [-6.8, -5.5, -4.7], "HSE06-D3(BJ)": [-7.7, -6.2, -5.3], "ωB97M-V": [-8.1, -6.6, -5.6], "spread": [1.6, 1.3, 1.0]}}}, "inhibitor_layers": {"W(110)": {"form": "a layer of SiC₅H₁₄N from SiMe₃(NMe₂), held by C–W and N–W bonds (SiMe₃(NMe₂) → SiC₅H₁₄N* + ½ H₂)", "molecules_in_the_cell": 3, "molecules_per_nm2": 2.0, "height_Å": 5.4, "bonds_to_the_face": {"Si–W": {"for_each_molecule": 0.3, "mean_Å": 3.18}, "C–W": {"for_each_molecule": 2.3, "mean_Å": 2.36}, "N–W": {"for_each_molecule": 1.0, "mean_Å": 2.4}}, "share_of_the_face_hidden_from_above": 0.84, "widest_opening_from_above_Å": 1.4, "widest_opening_with_one_missing_Å": 7.0, "energy_of_adding_the_first_eV": {"r²SCAN+rVV10": -1.63, "rev-vdW-DF2": -1.39, "optB88-vdW": -1.34, "spread": "0.29 eV (18%)"}, "loss_by_heat": {"equation": "C₅H₁₄NSi* → CH₂* + C₄H₁₂NSi*", "doubts": ["Only the scission of one of each molecule's Si–C bonds was searched. Its other bonds may part far sooner.", "Some of these results are doubtful; see the notes after them."], "top_eV": {"r²SCAN+rVV10": 0.15, "rev-vdW-DF2": 0.16, "optB88-vdW": 0.23, "spread": "0.08 eV (53%)"}, "reaction_energy_eV": {"r²SCAN+rVV10": -0.3, "rev-vdW-DF2": -0.24, "optB88-vdW": -0.12, "spread": "0.18 eV (60%)"}, "vibrations": "calculated and estimated", "log10_rate_of_crossing_its_top_per_molecule_per_second": {"r²SCAN+rVV10": [11.0, 11.4, 11.6], "rev-vdW-DF2": [10.9, 11.2, 11.5], "optB88-vdW": [10.2, 10.7, 11.1], "spread": [0.8, 0.7, 0.5]}, "notes_on_the_results": {"doubts": ["By r²SCAN+rVV10 at 400 °C its product mostly falls back, so its rate of crossing is an upper limit on its decomposing by this path.", "In C₅H₁₄NSi* → CH₂* + C₄H₁₂NSi* nothing was followed to the gas. Its products lie where the path ended, which may be far above their lowest places. So the molecule may decompose nearly as fast as it crosses that top."]}}, "loss_by_NH₃": {"equation": "C₅H₁₄NSi* + NH₃ → SiMe₃(NMe₂) + NH₂*", "doubts": ["Some of these results are doubtful; see the notes after them."], "top_eV": {"r²SCAN+rVV10": 0.7, "rev-vdW-DF2": 0.78, "optB88-vdW": 0.82, "spread": "0.12 eV (17%)"}, "reaction_energy_with_the_by_product_in_the_gas_eV": {"r²SCAN+rVV10": 0.1, "rev-vdW-DF2": 0.0, "optB88-vdW": 0.05, "spread": "0.10 eV (100%)"}, "vibrations": "calculated", "log10_rate_per_molecule_per_second": {"r²SCAN+rVV10": [-5.1, -3.6, -2.7], "rev-vdW-DF2": [-5.9, -4.3, -3.2], "optB88-vdW": [-6.3, -4.6, -3.5], "spread": [1.2, 1.0, 0.8]}, "notes_on_the_results": {"doubts": ["This is of NH₃'s binding. The face has rearranged under the bound molecule, in that 1 of its W–N bonds parted. The binding includes that, and no barrier to it was searched for.", "The layer is crowded, in that its weakest molecule gains 0.3 eV less than a lone one in r²SCAN+rVV10. Any one molecule's loss can relieve that, so a fast loss may only thin the layer."]}}}, "Si₃N₄": {"no_layer": "No layer was built, since by r²SCAN+rVV10 the whole molecule leaves within a second even at 100 °C, and no reaction that was found would leave a lasting product within an hour at 1 kPa and up to 400 °C."}}, "precursor_on_a_full_layer": {"W(110)": {"note": "These take the layer as given, though r²SCAN+rVV10 doesn't show it to stay at 250 or 400 or 550 °C.", "cell": "1.48 nm², with 147 atoms in the slab and its layer, 2×2 k-points and a cutoff of 510 eV", "not_searched": ["The clean face's reaction Si₂Cl₆ → SiCl₃* + SiCl₃* wasn't searched here."], "whole_molecule": {"held_by": "no bond or hydrogen bond, going by distances", "shortest_distances_Å": {"its Cl to an inhibitor's H": 2.86}, "height_of_its_Si_above_the_undisturbed_layer's_highest_heavy_atom_Å": 2.2, "bader_charge_of_the_bound_molecule_e": -0.01, "binding_energy_eV": {"r²SCAN+rVV10": -0.47, "rev-vdW-DF2": -0.43, "optB88-vdW": -0.68, "spread": "0.25 eV (53%)"}, "vibrations": "estimated", "desorption": {"log10_rate_constant_per_second": {"r²SCAN+rVV10": ["at once", "at once", "at once"], "rev-vdW-DF2": ["at once", "at once", "at once"], "optB88-vdW": [11.7, 12.9, "at once"]}}}, "fastest_reaction_by_r²SCAN+rVV10_at_400_C": {"doubts": ["Some of these results are doubtful; see the notes after them."], "sort": "scission of its Si–Cl bond", "barrier_eV": {"r²SCAN+rVV10": 0.91, "rev-vdW-DF2": 0.99, "optB88-vdW": 1.01, "spread": "0.10 eV (11%)"}, "vibrations": "from the clean face and estimated", "log10_prefactor_per_second_at_400_C": 12.8, "notes_on_the_results": {"doubts": ["A constrained structure stands in for its transition state, so its rate is rough.", "Its top is a structure with the whole precursor held where its way in between the inhibitors was hardest in the learned potential. That top, and so the barrier, are those of getting in between the inhibitors, and not of the change in bonds.", "The search moved inhibitors by up to 3.0 Å across the face, and the energies include that. No barrier to those moves was calculated, so the layer may block more than this shows.", "Other bonds changed too, or an inhibitor was pushed up, and the energies include that."]}}, "log10_rate_of_the_fastest_reaction_per_site_per_second": {"rev-vdW-DF2": [-6.7, -5.2], "optB88-vdW": [-3.4, -2.8]}, "other_reactions": [{"doubts": ["Its top is a structure with the whole precursor held where its way in between the inhibitors was hardest in the learned potential.", "Some of these results are doubtful; see the notes after them."], "notes_on_the_results": {"doubts": ["Its top is a constrained structure, and no saddle.", "The search moved inhibitors by up to 3.0 Å across the face, and the energies include that. No barrier to those moves was calculated, so the layer may block more than this shows.", "Other bonds changed too, or an inhibitor was pushed up, and the energies include that."]}}, {"equation": "[C₅H₁₄NSi]* + Si₂Cl₆ → Cl* + [C₅H₁₄NSi]Si(SiCl₃)Cl₂*, where the inhibitor's group is in square brackets", "doubts": ["Some of these results are doubtful; see the notes after them."], "notes_on_the_results": {"doubts": ["At 400 °C its product mostly falls back.", "Its saddle wasn't followed down to the reactants and the products."]}}, {"doubts": ["Its top is a structure with the whole precursor held where its way in between the inhibitors was hardest in the learned potential.", "Some of these results are doubtful; see the notes after them."], "notes_on_the_results": {"doubts": ["Its top is a constrained structure, and no saddle.", "The search moved inhibitors by up to 3.0 Å across the face, and the energies include that. No barrier to those moves was calculated, so the layer may block more than this shows.", "Other bonds changed too, or an inhibitor was pushed up, and the energies include that."]}}], "notes_on_the_results": {"doubts": ["The whole precursor binds more strongly once it has entered between the inhibitors, which is listed as a reaction."]}}}, "precursor_on_a_layer_with_one_molecule_missing": {"W(110)": {"note": "These take the layer as given, though r²SCAN+rVV10 doesn't show it to stay at 250 or 400 or 550 °C.", "cell": "1.48 nm², with 126 atoms in the slab and its layer, 2×2 k-points and a cutoff of 510 eV", "not_searched": ["No further reaction was searched, since in the learned potential the precursor reacts freely with the face itself."], "whole_molecule": {"held_by": "no bond or hydrogen bond, going by distances", "shortest_distances_Å": {"its Cl to the face's W": 3.22}, "height_of_its_Si_above_the_undisturbed_layer's_highest_heavy_atom_Å": -0.2, "bader_charge_of_the_bound_molecule_e": -0.14, "binding_energy_eV": {"r²SCAN+rVV10": -0.9, "rev-vdW-DF2": -0.79, "optB88-vdW": -1.05, "spread": "0.26 eV (29%)"}, "vibrations": "estimated", "desorption": {"log10_prefactor_per_second_at_400_C": 16.9, "log10_rate_constant_per_second": {"r²SCAN+rVV10": [9.5, 11.2, 12.2], "rev-vdW-DF2": [10.6, 12.0, 12.9], "optB88-vdW": [8.1, 10.1, 11.3], "spread": [2.5, 1.9, 1.6]}}}, "fastest_reaction_by_r²SCAN+rVV10_at_400_C": {"equation": "Si₂Cl₆ → Si(SiCl₃)Cl₂* + Cl*, where the product has changes beyond this equation (1 more Si–Cl bond parted)", "doubts": ["Some of these results are doubtful; see the notes after them."], "sort": "scission of its Si–Cl bond", "lengths_at_its_top_Å": {"Si–Cl, parting": 2.14}, "barrier_eV": "Its top lies below the bound state that is given.", "reaction_energy_eV": {"r²SCAN+rVV10": -6.4, "rev-vdW-DF2": -5.86, "optB88-vdW": -5.72, "spread": "0.68 eV (11%)"}, "vibrations": "from the clean face and estimated", "notes_on_the_results": {"doubts": ["Its saddle wasn't followed down to the reactants and the products.", "Other bonds changed too, or an inhibitor was pushed up, and the energies include that."]}}, "log10_rate_of_the_fastest_reaction_per_site_per_second": {"r²SCAN+rVV10": [4.1, 4.1, 4.0], "rev-vdW-DF2": [4.1, 4.1, 4.0], "optB88-vdW": [4.1, 4.1, 4.0], "spread": [0.0, 0.0, 0.0]}, "other_reactions": [{"equation": "Si₂Cl₆ → its products* (Si–Cl parted)", "doubts": ["Some of these results are doubtful; see the notes after them."], "r²SCAN+rVV10": {"reaction_energy_eV": -6.85}, "notes_on_the_results": {"doubts": ["No barrier was found.", "That nothing hinders its way from the gas is the learned potential's finding alone."]}}]}}, "comparison": {"about": "These are calculated steps on ideal slabs, and no forecast of whether or where a film grows, even where the methods agree. A rule that we built on such steps called 22 of 50 published cases of selective deposition rightly (44%), where always saying “no selectivity” gets 25. What follows comes from the same states as the rates above. The precursor's uptake is how often an empty site gains it for at least a second. Where the bound molecule stays that long, every collision is assumed to count, less any that a calculated saddle before that state turns back. Otherwise it's the collisions times the chance of its likeliest reaction that leaves its central atom there. It has a range where a product can fall back or carry that atom off, or where the whole molecule, if it ignored its neighbours, would fill most sites but leaves within a second, as the further step that uses that state up takes a second or no time. Where r²SCAN+rVV10 has a by-product leave within that second, its calculated exit is the further step, and gives no range. By our own criterion the inhibitor stays where a lone molecule takes the layer's form within 100 s at 100 Pa, and then can't return to the gas within a second. A form that loses an H to a metal, or an acidic one to a bare metallic nitride's N or a metal's adsorbed O (whose hop to the metal is assumed), stays instead unless it's over 0.2 eV uphill in free energy, with that H adsorbed or gone as H₂ at 0.1 Pa, and always where we lack the H's energy. The layer is then taken to be complete, unless heat removes one of its molecules, or takes one over the top of a scission on a metal (other than a β hydrogen's), within a second, which may only thin it, and the precursor then has no rate. Nor has it where a form that wouldn't last crosses such a top, or loses one of two fragments other than H, sooner than it returns to the gas. Otherwise, where no form stays the surface is taken to be clean, though a few molecules may still break there, and where only another form does, whose layer wasn't calculated, the precursor has no rate. A layer is full by our own cut-off on what a further molecule gains, and a missing molecule's site is as it was before the inhibitor came. Further bonds, cross-links and reactions of a molecule's leftover ligands are left out, and only a few sorts of loss were searched. A form that has given off a by-product is assumed not to return, though on a hydroxylated oxide it might, by taking a neighbouring OH's proton.", "the_inhibitor's_fate": {"W(110)": {"note": "These leave out a possible way of decomposing, which wasn't searched.", "r²SCAN+rVV10": ["thins or decomposes", "thins or decomposes", "thins or decomposes"], "rev-vdW-DF2": ["thins or decomposes", "thins or decomposes", "thins or decomposes"], "optB88-vdW": ["thins or decomposes", "thins or decomposes", "thins or decomposes"]}, "Si₃N₄": {"r²SCAN+rVV10": ["reacts too slowly to stay", "reacts too slowly to stay", "reacts too slowly to stay"], "rev-vdW-DF2": ["reacts too slowly to stay", "reacts too slowly to stay", "reacts too slowly to stay"], "optB88-vdW": ["reacts too slowly to stay", "reacts too slowly to stay", "reacts too slowly to stay"], "HSE06-D3(BJ)": ["reacts too slowly to stay", "reacts too slowly to stay", "reacts too slowly to stay"], "ωB97M-V": ["reacts too slowly to stay", "reacts too slowly to stay", "reacts too slowly to stay"]}}, "log10_of_the_precursor's_uptake_on_W(110)_over_that_on_Si₃N₄": {"without the inhibitor": {"r²SCAN+rVV10": [1.6, 2.5, 2.6], "rev-vdW-DF2": [2.0, 2.1, 2.1], "optB88-vdW": [0.5, 0.9, 1.0], "spread": [1.5, 1.6, 1.6]}}, "at_400_C": {"the inhibitor": "By r²SCAN+rVV10, on W(110) the inhibitor thins or decomposes, and on Si₃N₄ it reacts too slowly to stay. On W(110) the layer's form lasts only if the H that it loses is carried off. On W(110) heat breaks up a better-held molecule of the layer in very roughly 10^-11 s (C₅H₁₄NSi* → CH₂* + C₄H₁₂NSi*, -0.3 eV), though its fragments may rejoin. What that leaves can differ from the calculated gap.", "without the inhibitor": "By r²SCAN+rVV10, on W(110) the precursor is taken up by reacting (Si₂Cl₆ → Si₂Cl₃* + Cl* + Cl* + Cl*, in which further bonds part too), at about 10^4 s⁻¹. On Si₃N₄ the precursor is taken up by reacting (N–H* + Si₂Cl₆ → N–Si(SiCl₃)Cl₂* + HCl), at about 10^1 s⁻¹. On Si₃N₄ part of that reaction's way has no calculated top, so the rate may be too high. Its calculated uptake is at least tenfold faster on W(110) by r²SCAN+rVV10 and rev-vdW-DF2, but within tenfold on the two by optB88-vdW. It's over 1 s⁻¹ on both by all 3 methods."}}, "run_times": {"about": "Measured hours of all the calculations that this pair draws on, most of which other records share. A card is a GPU.", "programs": ["dft", "dft", "PET-MAD-S 1.6.0", "simple-dftd3 1.7"], "r²SCAN+rVV10": {"core_hours": 1314.11}, "rev-vdW-DF2": {"core_hours": 124.24}, "optB88-vdW": {"core_hours": 146.88}, "HSE06-D3(BJ)": {"core_hours": 0.12, "card_hours": 0.07}, "ωB97M-V": {"core_hours": 0.34, "card_hours": 0.13}, "searches, and other runs": {"core_hours": 378.92, "card_hours": 0.18}}}